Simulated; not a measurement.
{"formula": "Ba4SrO5", "space_group": "I4/m", "property": "Seebeck coefficient against doping and temperature", "of": {"carriers": "electrons"}, "method": {"name": "Boltzmann equation at a constant relaxation time, on r²SCAN's bands with spin–orbit coupling", "program": "The DFT code and BoltzTraP2 26.3.1"}, "notes": ["BoltzTraP2 interpolated the bands from 295 k-points that symmetry leaves distinct, and misses further points near the edges by about 1 meV.", "Each mass is that of one parabolic band with as many electrons and the same conductivity or Seebeck coefficient.", "The values without an axis are for grains of all orientations side by side.", "While one sign of carrier conducts, the coefficient depends on how the relaxation time changes with energy, and not on its length. The second set of values has scattering in proportion to the density of states, which in doped crystals missed measurements by more, nearly always falling short, and sometimes had the wrong sign.", "The highest power factor is sought among the dopings of 10¹⁷ to 10²¹ per cm³ that give the coefficient the carriers' own sign, and leave the Fermi level within 0.5 eV of the gap.", "Doping only moves the Fermi level in the static crystal's bands, which is crude at 10²¹ per cm³. Phonon drag and polarons are left out, and whether the crystal can be so doped or so heated isn't calculated.", "The remaining notes are on the crystal's structure and ground state.", "The gap in r²SCAN is typically 20 to 30% too narrow, by our tests."], "caution": "Some of these results are doubtful; see the notes after them.", "values": {"net_doping_per_cm3": [1e+18, 1e+19, 1e+20, 1e+21], "seebeck_coefficient_microvolt_per_K": {"300 K": [-520, -323, -143, -35], "600 K": [-609, -411, -220, -67], "900 K": [-660, -462, -267, -96]}, "seebeck_coefficient_with_scattering_by_density_of_states_microvolt_per_K": {"300 K": [-465, -272, -108, -21], "600 K": [-561, -364, -178, -42], "900 K": [-613, -416, -223, -65]}, "seebeck_coefficient_by_axis_microvolt_per_K": {"a": {"300 K": [-517, -321, -142, -34], "600 K": [-607, -410, -218, -65], "900 K": [-657, -459, -264, -93]}, "c": {"300 K": [-525, -328, -145, -37], "600 K": [-612, -414, -222, -71], "900 K": [-664, -466, -271, -103]}}, "conductivity_over_relaxation_time_1e18_per_ohm_m_s": {"300 K": [0.054, 0.54, 5.3, 51], "600 K": [0.053, 0.53, 5.3, 50], "900 K": [0.052, 0.52, 5.2, 49]}, "conductivity_over_relaxation_time_by_axis_1e18_per_ohm_m_s": {"a": {"300 K": [0.055, 0.55, 5.5, 52], "600 K": [0.054, 0.54, 5.4, 50], "900 K": [0.053, 0.52, 5.2, 48]}, "c": {"300 K": [0.05, 0.5, 5.1, 51], "600 K": [0.051, 0.51, 5.1, 50], "900 K": [0.051, 0.51, 5.1, 49]}}, "fermi_level_above_the_conduction_band_bottom_eV": {"300 K": [-0.09, -0.02, 0.06, 0.29], "600 K": [-0.23, -0.11, 0.02, 0.29], "900 K": [-0.4, -0.22, -0.03, 0.27]}, "conductivity_mass_in_electron_masses": {"300 K": [0.53, 0.53, 0.53, 0.55], "600 K": [0.53, 0.53, 0.54, 0.56], "900 K": [0.54, 0.54, 0.55, 0.58]}, "seebeck_mass_in_electron_masses": {"300 K": [1.2, 1.2, 1.2, 1.2], "600 K": [1.2, 1.2, 1.2, 1.1], "900 K": [1.2, 1.2, 1.2, 1.1]}, "highest_power_factor_over_relaxation_time_1e10_W_per_m_K2_s": {"300 K": 11, "600 K": 30, "900 K": 51}, "doping_at_that_power_factor_per_cm3": {"300 K": 1e+20, "600 K": 3e+20, "900 K": 5e+20}, "seebeck_coefficient_at_that_power_factor_microvolt_per_K": {"300 K": -132, "600 K": -137, "900 K": -147}, "gap_of_these_bands_eV": 2.5}, "structure": {"cell": {"a": 8.648, "c": 5.472}, "sites": [["Ba", "8h", 0.2024, 0.3985, 0], ["Sr", "2a", 0, 0, 0], ["O", "2b", 0, 0, 0.5], ["O", "8h", 0.0953, 0.7137, 0]], "relaxed_in": "r²SCAN", "starting_structure": "a calculated one from the Alexandria database"}, "ground_state": {"method": "r²SCAN", "program": "dft", "energy_above_hull_meV_per_atom": 15, "magnetic_order": "none"}, "notes_on_the_results": {"notes": ["The bands have a gap of 2.50 eV, against a gap of 2.53 eV without spin–orbit coupling.", "Within 0.3 eV of their bottom, the conduction bands have minima at the zone-boundary point k = (1, 0, 0) (one valley) and at the zone-boundary point k = (0.5, 0.5, 0) (2 valleys, 0.01 eV higher). Here k is in the reciprocal axes of the conventional cell. Valleys with a barrier of under 15 meV between them count as one."], "on_the_method": {"known_error": "In our only tests with gaps over 1 eV in r²SCAN, on three oxides and TiCoSb, whose gaps reach 2.2 eV, it fell short of all 14 measured coefficients, typically by a third."}}, "run_times": {"this_property": ["r²SCAN+SOC single point with band energies, 3 runs (10 atoms, 45 k-points): from 13 s (bands at 31 k-points) to 39 s (bands at 191 k-points) on 16 vCPUs (AMD EPYC), summing to 73 s.", "BoltzTraP2, band interpolation and Boltzmann transport (10 atoms, 15 bands, 295 irreducible k-points): 5 s on 4 vCPUs (AMD EPYC).", "BoltzTraP2, band interpolation and search for valleys (10 atoms, 15 bands, 295 irreducible k-points): 4 s on 4 vCPUs (AMD EPYC).", "Together these used 20 vCPU-minutes."]}}